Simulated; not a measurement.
{"formula": "Cs2KCu3P2", "space_group": "R-3m", "property": "effective masses", "method": {"name": "r²SCAN+rVV10 without spin–orbit coupling or phonons, as the bare bands' conductivity masses, averaged over each edge's carriers at 300 K", "program": "The DFT code and BoltzTraP2 26.3.1", "known_error": "In our tests against HSE06 with spin–orbit coupling, r²SCAN's mean masses were 8% off for the electrons of 12 semiconductors and 13% off for the holes of nine, which were mostly too light."}, "notes": ["A carrier's mass is the harmonic mean over directions.", "The distance to the next band is the least at one k-point, among the states within 0.1 eV of the edge.", "Coordinates of k are in the reciprocal axes of the conventional cell.", "The remaining notes are on the crystal's structure and ground state.", "The gap in r²SCAN+rVV10 is typically 20 to 30% too narrow, by our tests."], "caution": "Some of these results are doubtful; see the notes after them.", "values": {"electron_mass_mₑ": 0.71, "electron_masses_by_direction_mₑ": {"in the ab plane": 0.74, "along c": 0.67}, "electron_density_of_states_mass_mₑ": 1.2, "effective_density_of_conduction_states_at_300_K_per_cm3": 3.2e+19, "conduction_bottom_at": "zone-boundary point k = (0, 0, 1.5)", "distance_to_the_next_conduction_band_eV": 0.0, "hole_mass_mₑ": 1.5, "hole_masses_by_direction_mₑ": {"in the ab plane": 1.6, "along c": 1.2}, "hole_density_of_states_mass_mₑ": 3.2, "effective_density_of_valence_states_at_300_K_per_cm3": 1.5e+20, "valence_top_at": "zone-boundary point k = (0, 0.5, 1)", "distance_to_the_next_valence_band_eV": 0.14}, "structure": {"cell": {"a": 6.097, "c": 20.163}, "sites": [["Cs", "6c", 0, 0, 0.4074], ["K", "3a", 0, 0, 0], ["Cu", "9d", 0.5, 0, 0.5], ["P", "6c", 0, 0, 0.2339]], "relaxed_in": "r²SCAN+rVV10", "starting_structure": "a calculated one from the Open Quantum Materials Database"}, "ground_state": {"method": "r²SCAN+rVV10", "program": "dft", "energy_above_hull_meV_per_atom": 69, "magnetic_order": "none"}, "notes_on_the_results": {"notes": ["Two bands meet at the conduction bottom, to within 5 meV.", "HSE06 puts the conduction bottom at zone-boundary point k = (0, 0.5, 1), so the electrons' masses may differ from these."]}, "run_times": {"this_property": ["r²SCAN+rVV10 single point with band energies, 2 runs (8 atoms, 50 k-points): 9 s (bands at 32 k-points) and 19 s (bands at 83 k-points) on 4 vCPUs (Intel Xeon).", "r²SCAN+rVV10 single point with band energies, 4 runs (8 atoms, 50 k-points): from 8 s (bands at 204 k-points) to 15 s (bands at 320 k-points) on 16 vCPUs (Intel Xeon), summing to 46 s.", "BoltzTraP2, band interpolation and Boltzmann transport (8 atoms, 5 bands, 545 irreducible k-points): 15 s on 4 vCPUs (AMD EPYC).", "Together these used 15 vCPU-minutes."]}}